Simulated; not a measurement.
{"formula": "Ti4CBi2", "space_group": "I4/mmm", "property": "plasma frequency and Fermi velocity", "method": {"name": "r²SCAN", "program": "The DFT code and BoltzTraP2 26.3.1", "known_error": "In our tests on 28 metals, its plasma frequencies missed the measured ones by 13% in the median and were mostly too high, most of all in the magnets Fe and FeSn, at 1.7 and 2.6 times the measured."}, "notes": ["BoltzTraP2 interpolated the bands from 2360 irreducible k-points. The sums over the Fermi surface are at 300 K, without spin–orbit coupling, averaged over magnetic domains. The plasma frequency is Drude's, unscreened. All electrons are taken to have one mean free path λ, which isn't calculated. Correlations that make electrons heavier are left out.", "These are the figures of the magnetic order that is given, and can change much with that order.", "The remaining notes are on the crystal's structure and ground state.", "r²SCAN can give a metal moments that are too large, or that the real one lacks, and can choose the wrong order."], "values": {"plasma_frequency_eV": 1.32, "rms_fermi_velocity_1e5_m_per_s": 1.87, "resistivity_times_mean_free_path_1e-16_ohm_m2": 59.6, "lowest_plasma_frequency_eV": 1.21, "highest_plasma_frequency_eV": 1.51, "resistivity_times_mean_free_path_along_best_axis_1e-16_ohm_m2": 49.4, "resistivity_times_mean_free_path_along_worst_axis_1e-16_ohm_m2": 66.5}, "structure": {"cell": {"a": 4.257, "c": 14.409}, "sites": [["Ti", "4c", 0, 0.5, 0], ["Ti", "4e", 0, 0, 0.1437], ["C", "2a", 0, 0, 0], ["Bi", "4e", 0, 0, 0.351]], "relaxed_in": "r²SCAN", "starting_structure": "a calculated one from the Alexandria database"}, "ground_state": {"method": "r²SCAN", "program": "dft", "energy_above_hull_meV_per_atom": 32, "magnetic_order": "antiferromagnetic"}, "notes_on_the_results": {"notes": ["The plasma frequency is 1.21 eV in the ab plane and 1.51 along c, with a root mean square of 1.32. On their own k-mesh, these sums have 0.36 states per eV and atom at the Fermi level.", "The resistivity times λ is 66.5 × 10⁻¹⁶ Ω m² in the ab plane and 49.4 along c, with a harmonic mean of 59.6."]}, "run_times": {"this_property": ["r²SCAN single point with band energies, 13 runs (14 atoms, 320 k-points, spin-polarised): from 45 s (bands at 150 k-points) to 3.2 min (bands at 590 k-points) on 16 vCPUs (AMD EPYC), summing to 28 min.", "BoltzTraP2, band interpolation and Boltzmann transport, 5 runs (14 atoms, 18 bands): from 4 s (150 irreducible k-points) to 43 s (2,360 irreducible k-points) on 4 vCPUs (AMD EPYC), summing to 67 s.", "Together these used 7.7 vCPU-hours."]}}